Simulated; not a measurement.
{"formula": "Pd3Zn2Al2", "space_group": "R-3m", "property": "Bader charges", "method": {"name": "r²SCAN, with Bader's analysis of the density", "program": "our DFT code", "known_error": "In our tests on over 100 crystals, our DFT code's and VASP's mean charges of an element differed by 0.01 e in the median, and by about 0.3 e at most, in perchlorates, where our DFT code's match a calculation with all the electrons."}, "notes": ["Sites are numbered by element in the order of the structure's list, and are given only where an element's atoms differ by 0.05 e or more.", "A Bader charge is not an oxidation state: in a salt it's usually smaller, and in an alloy it also counts how the atoms share the space.", "Our own script averages the atoms' charges, and gives any maximum of the density on a bond between two like atoms of a non-metal or metalloid to those atoms.", "Electrons between the atoms, as in an electride, count as an atom's unless the density has a maximum there."], "structure": {"cell": {"a": 4.234, "c": 20.541}, "sites": [["Pd", "3a", 0, 0, 0], ["Pd", "6c", 0, 0, 0.2568], ["Zn", "6c", 0, 0, 0.132], ["Al", "6c", 0, 0, 0.3844]], "relaxed_in": "r²SCAN", "starting_structure": "a calculated one from the Alexandria database"}, "values": {"mean_charges_e": {"Pd": -1.46, "Zn": 0.34, "Al": 1.84}, "charges_of_unlike_sites_e": {"Pd1": -1.11, "Pd2": -1.63}, "mean_basin_volumes_Å3": {"Pd": 21.1, "Zn": 14.4, "Al": 7.0}}, "ground_state": {"method": "r²SCAN", "program": "our DFT code", "energy_above_hull_meV_per_atom": 68, "magnetic_order": "none"}, "run_times": {"this_property": ["Our DFT code, r²SCAN single point with Bader charges (7 atoms, 864 k-points): 23 s on 4 vCPUs (Intel Xeon)."]}}